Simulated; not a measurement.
{"formula": "Sr2Pt4SnBi3", "space_group": "P-4m2", "property": "Bader charges", "method": {"name": "r²SCAN+rVV10, with Bader's analysis of the density", "program": "our DFT code", "known_error": "In our tests on over 100 crystals, our DFT code's and VASP's mean charges of an element differed by 0.01 e in the median, and by about 0.3 e at most, in perchlorates, where our DFT code's match a calculation with all the electrons."}, "notes": ["Sites are numbered by element in the order of the structure's list, and are given only where an element's atoms differ by 0.05 e or more.", "A Bader charge is not an oxidation state: in a salt it's usually smaller, and in an alloy it also counts how the atoms share the space.", "Our own script averages the atoms' charges, and gives any maximum of the density on a bond between two like atoms of a non-metal or metalloid to those atoms.", "Electrons between the atoms, as in an electride, count as an atom's unless the density has a maximum there.", "The values leave out spin–orbit coupling."], "values": {"mean_charges_e": {"Sr": 1.45, "Pt": -1.09, "Sn": 0.45, "Bi": 0.34}, "charges_of_unlike_sites_e": {"Pt1": -0.93, "Pt2": -0.93, "Pt3": -1.25}, "mean_basin_volumes_Å3": {"Sr": 20.0, "Pt": 27.1, "Sn": 23.0, "Bi": 25.2}}, "structure": {"cell": {"a": 4.812, "c": 10.664}, "sites": [["Sr", "2g", 0, 0.5, 0.2391], ["Pt", "1a", 0, 0, 0], ["Pt", "1b", 0.5, 0.5, 0], ["Pt", "2g", 0, 0.5, 0.6199], ["Sn", "1c", 0.5, 0.5, 0.5], ["Bi", "1d", 0, 0, 0.5], ["Bi", "2g", 0, 0.5, 0.8738]], "relaxed_in": "r²SCAN+rVV10", "starting_structure": "a calculated one from the Alexandria database"}, "ground_state": {"method": "r²SCAN+rVV10", "program": "our DFT code", "energy_above_hull_meV_per_atom": 66, "magnetic_order": "none"}, "run_times": {"this_property": ["Our DFT code, r²SCAN+rVV10 single point with Bader charges (10 atoms, 384 k-points): 73 s on 4 vCPUs (Intel Xeon)."]}}